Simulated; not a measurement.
{"formula": "V6PdGa", "space_group": "Pm-3", "property": "magnetic moments under pressure", "method": {"name": "r²SCAN, from cells of slightly less and more volume with the shape and atoms relaxed, at 0 K", "program": "dft", "known_error": "In our tests of r²SCAN on three strongly magnetic metals, the net moment's fall with pressure was within 12% of the measured one in two of them, but three times too small in YFe₂, and in 29 crystals whose d ln m/d ln V was 1 or more, another meta-GGA found no magnetic order in half, and typically differed by a factor of two in the rest."}, "notes": ["The remaining notes are on the crystal's structure and ground state.", "r²SCAN can give a metal moments that are too large, or that the real one lacks, and can choose the wrong order."], "caution": "The crystal's structure or ground state is in some doubt; see the notes after the results.", "values": {"log_moment_slope_with_log_volume": 5.5, "hydrostatic_bulk_modulus_GPa": 155}, "structure": {"cell": {"a": 4.794}, "sites": [["V", "6f", 0.2494, 0, 0.5], ["Pd", "1a", 0, 0, 0], ["Ga", "1b", 0.5, 0.5, 0.5]], "relaxed_in": "r²SCAN", "starting_structure": "a calculated one, made by putting other elements into a structure from the Materials Project or the Crystallography Open Database and relaxing it with the learned potential PET-OMat"}, "ground_state": {"method": "r²SCAN", "program": "dft", "energy_above_hull_meV_per_atom": 21, "magnetic_order": "antiferromagnetic"}, "notes_on_the_results": {"notes": ["With 2% less and more volume (steps of 0.02 in ln V), and the shape and atoms relaxed, in the same magnetic order, the pressure changes by +3.26 and −2.94 GPa, which is a bulk modulus of 155 GPa.", "The integral of the spin density's size, which is 0.77 μB per atom, changes by −11.23% when squeezed and by +10.76% when stretched, so d ln m/d ln V is 5.50.", "The remaining notes are on the crystal's structure and ground state.", "In its magnetic order, a distortion strains the crystal by up to 0.6% and shifts atoms by up to 0.01 Å, which is averaged out in the structure that is given."]}, "run_times": {"this_property": ["r²SCAN relaxation in a fixed cell, 5 runs (8 atoms, 864 k-points, spin-polarised): from 27 s (1 step) to 52 s (3 steps) on 16 vCPUs (AMD EPYC), summing to 3.2 min."]}}